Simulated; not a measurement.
{"material": "amorphous SiO₂/largely crystalline HfO₂ with an oxide layer of 50% Al and 50% Lu", "family": "dipole layers between amorphous silica and largely crystalline hafnia", "design": {"dopant": "Al", "codopant": "Lu", "share": 50}, "added_cations_1e14_per_cm2": {"Al": 3.63, "Lu": 3.63}, "method": "Learned potentials made this structure. NEP89 quenched the two films, and PET-MAD relaxed them, and then, with every mass set to 25 u, melted the middle of the stack at 5000 K, held it at 3200 K for 4.5 ps, cooled it to 1400 K in 9 ps and then to 100 K, and relaxed it. r²SCAN at 500 eV (PAW, Γ point, dipole correction) then relaxed it for up to 12 steps, towards 0.12 eV/Å. Atoms tagged 0 stayed where the potentials put them, and those tagged 2 moved as one body. The undoped stacks' and crystalline oxides' values were calculated beforehand in the DFT code, with the same PAW files. A threshold shift is the vacuum step of a blank, which is the same stack with a layer of HfO₂, less this stack's.", "check_against_measurements": "This method missed its check: for six elements, differences between mean shifts were 0.32 V off, where 0.25 was allowed and predicting no change gives 0.44. That supports a large change's direction, and not its size. The other quantities are unchecked. Measured with Al alone, in other stacks: +40 mV for each 10¹⁴/cm² (Suarez-Segovia et al., IEEE Electron Device Letters), and +0.12 V for 0.56 nm of its oxide (Zheng et al., IEEE Transactions on Electron Devices, 2022). No measured shift was compared for Lu.", "limits": "There is no silicon channel, gate metal or fixed charge, and the layer was put at the interface by hand. The potentials have no explicit long-range electrostatics. PET-MAD's energies favour large dipoles more than r²SCAN's do, so it probably exaggerates differences between layers. The slab's free faces can set its gap. The melt's height is fixed by an assumed volume for each oxide, which the added thickness mostly repeats.", "note": "This is one small glass. Its step scatters from glass to glass by 0.6 to 1.2 V, depending on the layer, so only the mean of many is a prediction. A state's shares are as the DFT code divides it among the atoms, and another division would give other shares.", "zero_of_the_shifts": "The blank only adds HfO₂ to HfO₂, which should shift nothing, yet its vacuum step lies 0.26 ± 0.05 V from that of the stack with no layer, for an unknown cause. So the zero of these shifts is unsure by about that much, and those from the blank were mostly more negative than the measured ones. This layer's mean shift is negative from the blank and positive from the stack with no layer, so the calculation doesn't show which way it moves a threshold.", "threshold_shift_of_all_cells_V": {"mean": -0.135, "standard_error": 0.084, "cells": 128, "mean_from_the_stack_with_no_layer": 0.13}, "r2SCAN": {"vacuum_step_hafnia_less_silica_eV": -2.982, "slab_gap_eV": 3.259, "highest_filled_state_shares": {"O": 0.91, "Si": 0.03, "Hf": 0.0, "Lu": 0.05, "Al": 0.0}, "lowest_empty_state_shares": {"O": 0.39, "Si": 0.0, "Hf": 0.61, "Lu": 0.0, "Al": 0.0}, "threshold_shift_V": 1.322, "largest_force_left_eV_per_angstrom": 0.1, "dopants": {"Al": {"effective_coordination_number": 4.06, "oxygen_bond_angstrom": 1.776, "share_of_its_oxygens_on_Si": 0.27, "share_of_its_oxygens_on_Hf": 0.8}, "Lu": {"effective_coordination_number": 5.09, "oxygen_bond_angstrom": 2.175, "share_of_its_oxygens_on_Si": 0.5, "share_of_its_oxygens_on_Hf": 0.57}}, "Si_O_Si_bridges": 40, "oxygens_on_one_Si": 16, "O_O_bonds": 0}, "structure_from_the_learned_potentials": {"cell_angstrom": [10.5, 10.5, 29.0], "elements": "O O O O O O Si O O O O Si O Si O O O O O O Si Si O O O Si O O Si Si O O Si O O O Si Si O O O Si O Si O Si O O O O O Si Si Si O O Si Si O Si O Si O Si O O O Si O O O Si O Hf Hf O O Hf O Hf Hf O O Hf O O Hf O O O O O Hf Hf Hf O O O O O O Hf O Hf O O O Hf O Hf O Hf Hf Hf O O Hf O O O O O O Hf O O O O O O O O Hf O O O Hf Hf O O Hf Hf O O O O O O O Lu O O O Al Al O Lu Al Lu O O Lu O Al", "tags": "01110010100100101010101110010100001011001011010001100111001001001101110112221122112222222111111122212222122211122111112121111222112112212122211111111111111111111111", "positions_angstrom": [[5.513, 0.102, 5.654], [9.705, 0.618, 9.927], [0.071, 5.859, 12.628], [6.482, 7.171, 10.339], [1.048, 9.253, 6.417], [4.401, 6.578, 8.542], [4.38, 3.502, 9.81], [0.268, 1.223, 5.612], [5.445, 1.097, 12.838], [9.171, 1.807, 7.599], [7.974, 6.078, 5.484], [5.318, 2.558, 13.602], [6.774, 4.021, 6.463], [9.333, 6.546, 8.226], [7.74, 1.166, 11.586], [2.059, 8.61, 8.731], [10.063, 0.011, 12.369], [5.366, 3.629, 8.544], [9.132, 6.739, 9.836], [2.837, 3.448, 9.104], [5.171, 7.663, 9.492], [8.251, 4.642, 6.263], [4.405, 4.696, 10.946], [8.124, 6.849, 12.336], [3.906, 3.304, 13.153], [6.03, 10.327, 8.668], [4.247, 4.987, 6.5], [6.079, 10.489, 10.258], [10.263, 1.562, 8.751], [2.422, 8.611, 10.328], [8.074, 7.434, 7.671], [4.642, 2.486, 6.245], [9.298, 1.867, 5.978], [9.106, 3.44, 5.541], [2.639, 6.061, 15.424], [2.879, 0.58, 6.153], [6.1, 1.205, 11.346], [1.323, 5.994, 11.68], [4.71, 0.629, 8.127], [7.489, 8.835, 5.558], [1.149, 3.802, 14.841], [4.408, 0.924, 6.537], [1.53, 7.477, 11.065], [1.614, 4.907, 15.896], [7.22, 0.104, 7.614], [3.968, 4.816, 12.536], [5.75, 8.758, 8.431], [9.016, 5.047, 7.652], [2.831, 7.26, 6.597], [1.568, 2.329, 11.28], [2.115, 10.017, 11.02], [1.318, 0.357, 6.533], [1.547, 7.996, 7.323], [1.491, 3.408, 10.078], [2.595, 5.603, 12.594], [1.254, 4.944, 10.464], [7.268, 7.373, 6.238], [4.265, 6.544, 6.92], [8.516, 7.533, 16.748], [5.257, 3.793, 6.932], [1.049, 0.831, 8.07], [7.453, 8.331, 15.722], [5.643, 7.14, 6.278], [7.098, 10.354, 6.002], [5.142, 2.294, 10.611], [4.021, 8.247, 10.473], [0.276, 7.023, 7.606], [8.886, 0.064, 11.21], [4.922, 5.699, 13.536], [0.186, 3.025, 9.219], [8.124, 0.929, 5.34], [8.031, 7.457, 10.836], [5.196, 2.485, 15.218], [0.406, 1.962, 23.229], [0.406, 7.216, 23.227], [5.659, 3.115, 23.65], [9.048, 9.911, 20.086], [3.96, 2.841, 16.688], [9.16, 8.366, 23.652], [9.157, 9.801, 22.123], [0.584, 2.937, 19.482], [0.356, 1.733, 17.894], [2.151, 8.364, 23.653], [7.406, 7.218, 23.232], [7.406, 0.712, 21.642], [3.905, 0.712, 21.64], [2.156, 4.55, 22.13], [5.656, 8.366, 23.66], [9.156, 5.924, 23.6], [6.994, 8.381, 18.922], [4.224, 3.26, 18.769], [0.989, 9.886, 16.431], [5.04, 8.938, 18.157], [2.059, 0.501, 17.695], [7.877, 1.072, 19.607], [4.98, 4.814, 17.137], [7.41, 3.438, 21.836], [3.906, 5.963, 21.645], [0.409, 5.955, 21.648], [8.591, 9.071, 14.74], [0.408, 3.429, 21.838], [3.906, 7.214, 23.232], [5.653, 0.674, 23.597], [2.155, 9.799, 22.122], [0.342, 8.12, 18.4], [0.406, 8.679, 21.829], [2.159, 5.922, 23.602], [5.658, 4.555, 22.126], [3.836, 8.214, 16.641], [4.308, 1.306, 19.572], [10.278, 4.713, 18.683], [5.656, 9.803, 22.128], [9.16, 4.553, 22.129], [6.948, 6.551, 19.644], [2.243, 6.61, 18.463], [8.531, 0.308, 17.76], [8.922, 5.04, 16.893], [6.396, 2.266, 18.999], [2.154, 3.111, 23.658], [8.634, 3.149, 16.917], [3.906, 3.437, 21.841], [7.369, 5.167, 18.241], [1.987, 4.58, 20.047], [3.657, 5.321, 18.921], [3.218, 9.808, 18.964], [9.155, 0.672, 23.596], [3.907, 8.686, 21.843], [0.406, 0.705, 21.644], [4.2, 1.001, 17.56], [6.384, 9.191, 16.57], [7.405, 5.964, 21.648], [6.559, 3.44, 13.108], [8.953, 8.765, 18.429], [9.156, 3.114, 23.655], [5.654, 5.924, 23.6], [5.699, 10.329, 19.881], [7.406, 1.968, 23.225], [0.508, 6.375, 19.492], [7.405, 8.686, 21.841], [2.155, 0.669, 23.594], [3.905, 1.964, 23.226], [10.452, 9.983, 14.476], [2.236, 1.688, 19.506], [8.996, 6.943, 19.642], [8.361, 9.06, 10.918], [2.381, 1.746, 16.084], [1.488, 0.795, 13.686], [0.748, 8.187, 14.535], [6.621, 7.2, 14.899], [1.682, 7.807, 16.572], [8.47, 5.263, 14.983], [5.634, 4.869, 20.026], [4.946, 7.029, 18.915], [1.173, 2.082, 14.845], [9.389, 1.605, 16.887], [0.297, 5.844, 16.273], [4.686, 6.517, 15.622], [1.306, 0.729, 11.921], [9.68, 6.83, 14.098], [10.067, 1.362, 15.296], [2.374, 4.199, 17.182], [7.018, 5.42, 13.444], [9.224, 2.443, 20.006], [6.052, 3.932, 18.541]]}, "structure_after_r2SCAN": {"cell_angstrom": [10.5, 10.5, 29.0], "elements": "O O O O O O Si O O O O Si O Si O O O O O O Si Si O O O Si O O Si Si O O Si O O O Si Si O O O Si O Si O Si O O O O O Si Si Si O O Si Si O Si O Si O Si O O O Si O O O Si O Hf Hf O O Hf O Hf Hf O O Hf O O Hf O O O O O Hf Hf Hf O O O O O O Hf O Hf O O O Hf O Hf O Hf Hf Hf O O Hf O O O O O O Hf O O O O O O O O Hf O O O Hf Hf O O Hf Hf O O O O O O O Lu O O O Al Al O Lu Al Lu O O Lu O Al", "tags": "01110010100100101010101110010100001011001011010001100111001001001101110112221122112222222111111122212222122211122111112121111222112112212122211111111111111111111111", "positions_angstrom": [[5.513, 0.102, 5.654], [9.714, 0.626, 9.91], [0.082, 5.89, 12.607], [6.486, 7.173, 10.335], [1.048, 9.253, 6.417], [4.401, 6.578, 8.542], [4.373, 3.496, 9.794], [0.268, 1.223, 5.612], [5.484, 1.139, 12.843], [9.171, 1.807, 7.599], [7.974, 6.078, 5.484], [5.4, 2.624, 13.552], [6.774, 4.021, 6.463], [9.333, 6.546, 8.226], [7.744, 1.196, 11.552], [2.059, 8.61, 8.731], [10.084, 0.068, 12.304], [5.366, 3.629, 8.544], [9.14, 6.754, 9.83], [2.837, 3.448, 9.104], [5.168, 7.667, 9.484], [8.251, 4.642, 6.263], [4.423, 4.699, 10.922], [8.176, 6.971, 12.292], [3.944, 3.354, 13.192], [6.03, 10.327, 8.668], [4.247, 4.987, 6.5], [6.066, 10.495, 10.26], [10.263, 1.562, 8.751], [2.434, 8.632, 10.314], [8.074, 7.434, 7.671], [4.642, 2.486, 6.245], [9.298, 1.867, 5.978], [9.106, 3.44, 5.541], [2.659, 6.288, 15.267], [2.879, 0.58, 6.153], [6.101, 1.22, 11.328], [1.321, 6.02, 11.641], [4.71, 0.629, 8.127], [7.489, 8.835, 5.558], [1.215, 3.989, 14.678], [4.408, 0.924, 6.537], [1.539, 7.518, 11.077], [1.64, 5.121, 15.718], [7.22, 0.104, 7.614], [3.979, 4.838, 12.494], [5.75, 8.758, 8.431], [9.016, 5.047, 7.652], [2.831, 7.26, 6.597], [1.57, 2.402, 11.267], [2.144, 10.056, 10.978], [1.318, 0.357, 6.533], [1.547, 7.996, 7.323], [1.479, 3.452, 10.044], [2.59, 5.585, 12.536], [1.228, 4.996, 10.402], [7.268, 7.373, 6.238], [4.265, 6.544, 6.92], [8.51, 7.727, 16.574], [5.257, 3.793, 6.932], [1.049, 0.831, 8.07], [7.459, 8.531, 15.534], [5.643, 7.14, 6.278], [7.098, 10.354, 6.002], [5.117, 2.294, 10.617], [4.028, 8.253, 10.477], [0.276, 7.023, 7.606], [8.883, 0.096, 11.175], [4.936, 5.764, 13.454], [0.176, 3.034, 9.206], [8.124, 0.929, 5.34], [8.036, 7.514, 10.779], [5.39, 2.626, 15.175], [0.447, 2.27, 23.039], [0.448, 7.524, 23.037], [5.7, 3.423, 23.461], [9.077, 10.152, 19.898], [4.014, 3.063, 16.491], [9.202, 8.674, 23.462], [9.199, 10.109, 21.933], [0.616, 3.171, 19.301], [0.388, 1.978, 17.714], [2.193, 8.672, 23.463], [7.447, 7.526, 23.042], [7.447, 1.02, 21.453], [3.947, 1.02, 21.45], [2.198, 4.858, 21.94], [5.698, 8.674, 23.47], [9.198, 6.232, 23.411], [7.011, 8.643, 18.749], [4.262, 3.511, 18.552], [1.001, 10.116, 16.312], [5.06, 9.188, 17.96], [2.091, 0.752, 17.526], [7.897, 1.31, 19.399], [5.005, 5.075, 16.932], [7.451, 3.746, 21.646], [3.948, 6.271, 21.455], [0.451, 6.263, 21.458], [8.583, 9.303, 14.591], [0.449, 3.737, 21.648], [3.947, 7.522, 23.042], [5.695, 0.982, 23.407], [2.197, 10.107, 21.932], [0.344, 8.342, 18.208], [0.448, 8.987, 21.639], [2.2, 6.23, 23.412], [5.699, 4.863, 21.936], [3.844, 8.469, 16.482], [4.354, 1.571, 19.378], [10.297, 4.94, 18.534], [5.697, 10.111, 21.938], [9.202, 4.861, 21.939], [6.968, 6.806, 19.438], [2.258, 6.859, 18.27], [8.566, 0.535, 17.565], [8.94, 5.231, 16.751], [6.418, 2.538, 18.87], [2.196, 3.419, 23.468], [8.628, 3.347, 16.818], [3.948, 3.745, 21.651], [7.376, 5.401, 18.056], [2.033, 4.853, 19.864], [3.663, 5.569, 18.688], [3.267, 10.096, 18.827], [9.197, 0.98, 23.406], [3.949, 8.994, 21.653], [0.447, 1.013, 21.454], [4.252, 1.237, 17.386], [6.401, 9.399, 16.385], [7.447, 6.272, 21.458], [6.584, 3.512, 12.946], [8.964, 9.006, 18.221], [9.198, 3.422, 23.466], [5.696, 6.232, 23.41], [5.762, 10.605, 19.717], [7.448, 2.276, 23.035], [0.526, 6.618, 19.3], [7.447, 8.994, 21.651], [2.196, 0.977, 23.404], [3.947, 2.272, 23.036], [10.457, 10.174, 14.376], [2.282, 1.966, 19.325], [9.011, 7.164, 19.431], [8.35, 9.112, 10.84], [2.436, 1.962, 15.907], [1.532, 0.91, 13.587], [0.735, 8.383, 14.418], [6.645, 7.394, 14.709], [1.703, 8.037, 16.401], [8.453, 5.407, 14.862], [5.652, 5.132, 19.842], [4.965, 7.275, 18.706], [1.227, 2.271, 14.656], [9.425, 1.839, 16.703], [0.308, 6.031, 16.105], [4.711, 6.765, 15.434], [1.333, 0.782, 11.837], [9.689, 6.994, 13.987], [10.105, 1.602, 15.123], [2.399, 4.43, 17.016], [7.038, 5.504, 13.302], [9.26, 2.654, 19.828], [6.065, 4.186, 18.358]]}, "run_times": ["melt and quench of 2 cells with the learned potential PET-MAD, 64 runs (164 atoms): 1,995 to 9,779 s each on 4 vCPUs (AMD EPYC, Intel Xeon).", "r²SCAN relaxation, 128 runs (164 atoms): 112 to 1,323 s each on 16 vCPUs (AMD EPYC, Intel Xeon).", "HSE06 single point, 4 runs (164 atoms): 465 to 847 s each on 16 vCPUs (AMD EPYC, Intel Xeon)."]}